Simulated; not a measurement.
{"property": "capture of carriers at a defect's level", "host": "monoclinic HfO₂", "formula": "HfO2", "space_group": "P2_1/c", "defect": "Sr on a site of Hf next to Sr on a site of Hf", "symbol": "Sr_Hf–Sr_Hf", "level": "(0/-1)", "method": "Every value is calculated by DFT, and not measured, in our plane-wave PAW DFT code. Each is under its method's name: the screened hybrid HSE06; DD-r²SCAN, which is r²SCAN with a share of 1/ε∞ = 0.22 of unscreened exact exchange; the middle-range hybrid HISS; or plain r²SCAN, whose gap is too narrow. The cell has 144 sites, on r²SCAN's lattice, with one mean-value k-point and smooth cutoffs centred on 510 eV (HSE06 and HISS) and 540 eV (DD-r²SCAN and r²SCAN). Each charge's start came from a search of many sites, shapes and spins in r²SCAN and HSE06, on an earlier build. HSE06 relaxed those starts. To find two states that a downhill path joins, one charge's structure is then given the other charge and relaxed. Each method relaxed both states at those spins, and followed each along the line through the minima, with closed shells kept unpolarised. Lower electronic states were searched for at both minima's structures, and not at the other points. The points take a looser SCF tolerance than the default, which moved a test's energy by under 0.2 meV. Where the carrier leaves its orbital on the defect, the difference of the two curves is extended as a straight line. Levels have Kumagai and Oba's correction (Phys. Rev. B 89, 195205), and count from that method's own band edges. The ions beyond the cell are added, as a second vibration that a point charge displaces, to the relaxation energies, Huang–Rhys factors, light, barriers and cross-sections. Cross-sections follow Alkauskas, Yan and Van de Walle (Phys. Rev. B 90, 075202), on each method's anharmonic curves. All take HSE06's electron–phonon coupling with the bands within 26 meV of the edge, uncorrected for the cell's charge, and a point charge's Sommerfeld factor at HSE06's harmonic mean mass. That analysis is by our own code. There is no spin–orbit coupling, dispersion term, vibrational entropy or narrowing of the gap by vibrations.", "lab_check": {"result": "This kind missed most of the marks that were set before it was compared with measurements. Only its levels passed. The figures are HSE06's, mostly for Si, Ge and GaN, and no gate oxide or silicon nitride was checked.", "levels": "Passed in HSE06 and DD-r²SCAN, and missed in the other two. 55 of 57 were found, and missed by 0.13 eV on average (10% of the gap), and by up to 0.67. DD-r²SCAN's missed by 0.13, HISS's by 0.18 and r²SCAN's by 0.28. Differences within a host missed by 0.14 eV, which is 90% of their mean size, though those over 0.2 eV had the right sign in 93% of pairs. The only three in oxides (Ga₂O₃ and ZnO) were all about 0.4 eV too shallow (34 to 71% of their depth). HSE06's gaps of GaN and AlN are 8% too narrow, and the other hybrids' 5 to 16% too wide. Oxides' gaps may be further off.", "relaxation_energies": "Missed. 20 were too large by 0.17 eV on average (53% of the measured mean), as an offset and not a factor, and the other hybrids' were larger still. In GaN about 0.07 eV of that comes from how the measured ones are defined. Changes within a host were good to 28%, and those over 0.1 eV had the right sign in 96% of pairs. Ten phonon energies were 37% too low, largely as they leave out the ions beyond the cell.", "light": "Missed. All 16 energies were too low, by 0.45 eV on average (17%; DD-r²SCAN's missed by 12% and HISS's by 11%) and by up to 1.3 in ZnO, though changes over 0.2 eV within a host all had the right sign. Ten widths in GaN were within 11% on average, but their order was unreliable.", "cross_sections": "Missed badly. 30 of 44 got a value. The 16 that release under three times their relaxation energy were off by a median factor of 10, and by up to 10⁵. The other 14 were off by a median factor of about 6,000, and by up to 10¹⁰ or more, nearly all too low, as were all 7 at attractive centres.", "barriers": "Missed. The cross-sections' own had a value for only 11, which missed by 0.02 eV on average, or as much as their size. Of the 16 classical barriers on the curves, 8 were under 0.1 eV, and the rest were 0.12 to 2.3 eV. So a high barrier or a small cross-section here doesn't show that the real capture is slow."}, "known_error": "A random sample, of 69 levels of 25 defects, was repeated in HSE06 in a cell about twice as large, at one k-point. In gaps over 2 eV the levels moved by 0.3% of the gap on average, the relaxation energies by 1.5% of their mean and the barriers by 5% of theirs. In narrower gaps those were 1.3%, 7% and 27%, the last mostly in a few cases. Cross-sections typically moved under twofold, but at worst by over 10⁵ (in Ge). By the later, fuller set of those repeats, about one in nine distances between the minima, and one in seven Huang–Rhys factors, moved by 10% or more. Searching 26 crossings in all coordinates changed their barriers by about 20% of their mean, and lowered 5 by over 0.1 eV. In a small cell, VASP's HSE06 repeated 172 sums of the two relaxation energies to 0.3% of their mean in the wider gaps, and to 0.5% in the narrower. In one more it ended in another electronic state, and was 55% higher. A barrier that rests on an extended curve is rough. Searching 61 defects again, with three times the random moves, found a lower state at 7 of their 183 stable charges (4%).", "definitions": "Q is the mass-weighted distance along the straight line from the higher charge's minimum (x = 0) to the lower's (x = 1). A charge's relaxation energy is its energy at the other's structure above its own minimum. Its phonon energy is from the cell's curvature along Q about that minimum, and its Huang–Rhys factor counts the phonons in its relaxation. A barrier on the curves is the least classical energy at which the two states meet, with the carrier at its band's edge. Tunnelling or a crossing off the line can make a real activation energy far lower, and a repulsive centre's field adds to it. Marcus's is (released − λ)²/4λ, for the mean relaxation energy λ, where the two are within twofold. A capture is inverted if it releases more than the final charge's relaxation energy. Light's energies are vertical ones, between the level and that band's edge. They're given where they lie in the gap and both charges keep the carrier on the defect, and don't show that it glows. A width is at half height, for a Gaussian. It takes one vibration along the line for all those in the cell, and so is narrower than they would give wherever soft and stiff ones both take part. A cross-section is for direct capture by many phonons alone, into one final structure, and is the coefficient over √(3kT/m), with the density-of-states mass. It leaves out capture through excited or hydrogen-like states, other vibrations, Auger capture and light, so a real one can be far larger. The carrier is taken to be in its band, though many oxides trap holes by themselves. A host's atom between the sites, with an empty site beside it, has sometimes just swung aside by about 1 Å, with its bonds whole. A small v is a vacancy.", "notes_with_values_in_HSE06_unless_they_name_another_method": ["In this host HSE06 traps a hole with no defect, about 0.11 eV from its band's edge. So a defect binds one only by as much as its level is deeper than that.", "Some of these results are doubtful; see the notes after them."], "band_gap_eV": {"HSE06": 5.72, "DD-r²SCAN": 6.58, "HISS": 6.58, "r²SCAN": 4.59}, "level_above_valence_band_eV": {"HSE06": 2.0, "DD-r²SCAN": 2.28, "HISS": 2.61, "r²SCAN": 0.99}, "distance_between_the_minima_u½Å": {"HSE06": 5.94, "DD-r²SCAN": 6.04, "HISS": 6.18, "r²SCAN": 6.02}, "longest_move_of_an_atom_Å": {"HSE06": 0.71, "DD-r²SCAN": 0.73, "HISS": 0.75, "r²SCAN": 0.71}, "part_of_each_relaxation_energy_from_ions_beyond_the_cell_eV": 0.28, "states": [{"charge": 0, "net_spin_μB": 0, "structure_in_HSE06": "One O lies between the sites, with 1 O at 1.44 Å, 2 Hf at 2.05 to 2.78 Å and 2 Sr at 2.40 to 2.55 Å. One O lies between the sites, with 1 O at 1.44 Å, 2 Hf at 2.05 to 2.78 Å and 2 Sr at 2.40 to 2.55 Å. One Sr lies 0.77 Å from a 7-fold site of Hf, with 8 O at 2.22 to 2.93 Å. One Sr lies 0.77 Å from a 7-fold site of Hf, with 8 O at 2.22 to 2.93 Å. A 3-fold site of O is empty, 3.06 Å from the O, 1.11 Å from the O and 2.47 Å from the Sr. A 3-fold site of O is empty, 1.11 Å from the O, 3.06 Å from the O and 1.46 Å from the Sr. The two empty sites are 2.57 Å apart.", "relaxation_is_a_rough_one_from_an_extended_curve_in": "r²SCAN", "relaxation_energy_eV": {"HSE06": 2.67, "DD-r²SCAN": 2.81, "HISS": 3.37, "r²SCAN": 1.76}, "phonon_energy_meV": {"HSE06": 35, "DD-r²SCAN": 35, "HISS": 37, "r²SCAN": 33}, "Huang_Rhys_factor": {"HSE06": 71.0, "DD-r²SCAN": 75.0, "HISS": 87.0, "r²SCAN": 48.0}}, {"charge": -1, "net_spin_μB": 1, "structure_in_HSE06": "One O lies between the sites, with 1 O at 1.45 Å, 2 Hf at 2.03 to 2.70 Å and 2 Sr at 2.35 to 2.67 Å. One Sr lies 0.55 Å from a 7-fold site of Hf, with 8 O at 2.21 to 3.09 Å. One Sr lies 0.56 Å from a 7-fold site of Hf, with 8 O at 2.25 to 2.96 Å. A 3-fold site of O is empty, 1.13 Å from the O, 2.45 Å from the Sr and 1.57 Å from the Sr. Of the host's other atoms, these have drawn together: O–Hf from 3.57 to 2.59 Å.", "relaxation_is_a_rough_one_from_an_extended_curve_in": "HISS", "relaxation_energy_eV": {"HSE06": 4.03, "DD-r²SCAN": 4.26, "HISS": 4.69, "r²SCAN": 3.62}, "phonon_energy_meV": {"HSE06": 26, "DD-r²SCAN": 26, "HISS": 25, "r²SCAN": 25}, "Huang_Rhys_factor": {"HSE06": 150.0, "DD-r²SCAN": 160.0, "HISS": 180.0, "r²SCAN": 140.0}}], "electron_capture": {"reaction": "Sr_Hf–Sr_Hf(0) + e⁻ → Sr_Hf–Sr_Hf(-1)", "centre": "neutral", "energy_released_eV": {"HSE06": 3.72, "DD-r²SCAN": 4.3, "HISS": 3.96, "r²SCAN": 3.59}, "barrier_rests_on_an_extended_curve_in": "HSE06, DD-r²SCAN, HISS and r²SCAN", "barrier_on_the_curves_eV": {"HSE06": 0.02, "DD-r²SCAN": 0.0, "HISS": 0.03, "r²SCAN": 0.01}, "Marcus's_barrier_eV": {"HSE06": 0.01, "DD-r²SCAN": 0.04, "HISS": 0.0}, "no_cross_section": "No usable electron–phonon coupling was obtained."}, "hole_capture": {"reaction": "Sr_Hf–Sr_Hf(-1) + h⁺ → Sr_Hf–Sr_Hf(0)", "centre": "attractive", "energy_released_eV": {"HSE06": 2.0, "DD-r²SCAN": 2.28, "HISS": 2.61, "r²SCAN": 0.99}, "barrier_on_the_curves_eV": {"DD-r²SCAN": 0.08}, "Marcus's_barrier_eV": {"HSE06": 0.14, "DD-r²SCAN": 0.11, "HISS": 0.12}, "absorbed_light_that_frees_the_carrier_eV": {"DD-r²SCAN": 6.54}, "no_cross_section": "No usable electron–phonon coupling was obtained."}, "agreement_between_methods": {"the_level_lies": {"in the gap's lower half": "HSE06, DD-r²SCAN, HISS and r²SCAN"}, "the_lower_barrier_on_the_curves_is": {"the electron's": "HSE06, DD-r²SCAN, HISS and r²SCAN"}, "the_electron's_capture_is": {"not inverted": "HSE06, HISS and r²SCAN", "inverted": "DD-r²SCAN"}, "the_hole's_capture_is": {"not inverted": "HSE06, DD-r²SCAN, HISS and r²SCAN"}, "range_of_λ_among_the_hybrids_as_percent_of_its_mean": 19}, "atoms_in_HSE06": {"orbital_that_takes_the_carrier": "By Löwdin's projections at x = 0.5 and one k-point, which can make like atoms differ, it has 44% on O1 (mostly p) and 42% on O4 (mostly p), and 2% on the half of the atoms that is furthest from the defect.", "bonds_and_near_distances_that_change_most_Å_from_0_to_-1": ["O1–O4 1.442 → 2.072", "O9–Sr1 2.713 → 3.088", "Hf1–O4 2.543 → 2.248", "O3–Sr1 2.929 → 2.644", "O10–Sr2 2.713 → 2.955", "O1–Sr1 2.548 → 2.332"], "columns": "atom | place at x = 0, in Å from the defect's middle | move to x = 1, in Å | moments at x = 0 and 1, in μB | Bader charges likewise", "nearest_atoms": ["O1 | 1.52 -1.07 -0.44 | -0.20 0.43 -0.52 | 0.00 0.56 | -0.77 -1.01", "Sr1 | -0.69 -0.24 -1.39 | -0.22 0.12 0.00 | 0.00 0.03 | 1.62 1.60", "Sr2 | 0.69 0.24 1.39 | 0.14 -0.10 -0.13 | 0.00 0.00 | 1.62 1.62", "O2 | -1.52 1.07 0.44 | -0.05 -0.03 0.10 | 0.00 0.00 | -0.77 -0.77", "O3 | -2.85 1.24 -0.08 | 0.02 -0.06 -0.05 | 0.00 0.00 | -0.74 -0.75", "O4 | 2.85 -1.24 0.08 | 0.11 -0.20 -0.07 | 0.00 0.35 | -0.74 -1.17", "Hf1 | 1.75 -2.64 -1.74 | 0.05 0.15 0.14 | 0.00 -0.01 | 2.73 2.74", "Hf2 | -1.75 2.64 1.74 | 0.03 0.02 0.04 | 0.00 0.00 | 2.73 2.73", "O5 | -2.05 -1.42 -2.69 | -0.02 -0.02 -0.04 | 0.00 0.00 | -1.39 -1.40", "O6 | 2.05 1.42 2.69 | -0.01 -0.01 -0.02 | 0.00 0.00 | -1.39 -1.40", "O7 | -0.03 -1.86 1.83 | 0.02 -0.03 -0.04 | 0.00 0.00 | -1.36 -1.37", "O8 | 0.03 1.86 -1.83 | -0.05 0.07 0.02 | 0.00 0.00 | -1.36 -1.35", "O9 | 0.78 -1.56 -3.25 | 0.10 -0.12 -0.12 | 0.00 0.02 | -1.40 -1.37", "O10 | -0.78 1.56 3.25 | 0.00 0.01 0.03 | 0.00 0.00 | -1.40 -1.39", "Hf3 | 3.39 -2.79 1.59 | 0.02 0.01 -0.03 | 0.00 0.02 | 2.78 2.78"]}, "curves_in_HSE06": {"columns": "x | Q in u½Å | the cell's energy in eV above its own minimum, of Sr_Hf–Sr_Hf(0) | of Sr_Hf–Sr_Hf(-1). Brackets mark a point that the curve leaves out, as one charge's electrons are changing their state there or before it, and a dash one that wasn't obtained.", "points": ["-0.65 | -3.85 | 2.553 | –", "-0.48 | -2.83 | 1.394 | –", "-0.32 | -1.90 | 0.613 | –", "-0.17 | -1.03 | 0.174 | (3.961)", "0.00 | 0.00 | 0.000 | (3.746)", "0.17 | 0.99 | 0.136 | 2.737", "0.33 | 1.98 | 0.491 | 1.693", "0.50 | 2.97 | 0.984 | 0.898", "0.67 | 3.96 | 1.529 | 0.373", "0.83 | 4.95 | 2.023 | 0.087", "1.00 | 5.94 | 2.385 | 0.000", "1.21 | 7.17 | (2.693) | 0.115", "1.48 | 8.80 | (3.095) | 0.560", "1.79 | 10.61 | – | 1.430", "2.06 | 12.22 | – | 2.599"]}, "host_crystal": {"primitive_cell_Å": ["5.1136 0.0000 -0.0068", "0.0000 5.1816 0.0000", "-0.8647 0.0000 5.2237"], "supercell_matrix": [[-1, 2, -1], [1, 2, 1], [2, -1, -1]], "nearest_image_Å": 12.4, "means_over_directions_in_r²SCAN": {"optical_permittivity": 4.55, "static_permittivity": 17.6, "mean_longitudinal_optical_phonon_meV": 83}, "masses_of_one_band_and_valley_in_HSE06": {"electron": {"density_of_states": 1.6, "harmonic_mean": 1.3}, "hole": {"density_of_states": 3.1, "harmonic_mean": 2.7}}}, "notes_on_the_results": {"notes_with_values_in_HSE06_unless_they_name_another_method": ["At the other charge's structure Sr_Hf–Sr_Hf(0) has a lower electronic state than the one whose values are given: by 0.53 eV in HSE06 (net spin 0 μB), 0.66 eV in DD-r²SCAN (net spin 2 μB) and 0.70 eV in HISS (net spin 0 μB).", "This Sr_Hf–Sr_Hf(-1) lies 0.56 eV above the lowest that was found at that charge, and so is metastable. The level between the two charges' lowest states is at 1.44 eV from the valence band's edge.", "Sr_Hf–Sr_Hf(-1) is never the lowest charge (a negative U), by at least 0.16 eV: 0 and -2 are equal at 1.28 eV from the valence band's edge.", "In HSE06, DD-r²SCAN and r²SCAN the carrier changes its orbital on the defect between the minima. The curves keep to one orbital, so barriers beyond that change are less sure.", "In HSE06, DD-r²SCAN, HISS and r²SCAN an atom moves by over 0.6 Å, so one straight vibration describes the change only roughly."]}, "run_times": ["HSE06 relaxation and search for lower electronic states in our DFT code, 4 runs (144 atoms): 32 to 49 s each on one H100.", "HSE06 in our DFT code: both charges' relaxations, the points of both curves, and the searches for lower electronic states (144 atoms): 285 s on one H100.", "HSE06 relaxation of the perfect supercell, and band edges in the primitive cell, in our DFT code (144 atoms): 19 s on one H200.", "HSE06 electron–phonon couplings with the band edges in our DFT code (144 atoms): 71 s on one H100.", "DD-r²SCAN in our DFT code: both charges' relaxations, the points of both curves, and the searches for lower electronic states (144 atoms): 466 s on one H100.", "DD-r²SCAN relaxation of the perfect supercell, and band edges in the primitive cell, in our DFT code (144 atoms): 17 s on one H200.", "HISS in our DFT code: both charges' relaxations, the points of both curves, and the searches for lower electronic states (144 atoms): 513 s on one H100.", "HISS relaxation of the perfect supercell, and band edges in the primitive cell, in our DFT code (144 atoms): 49 s on one H200.", "r²SCAN in our DFT code: both charges' relaxations, the points of both curves, and the searches for lower electronic states (144 atoms): 1,591 s on 32 vCPUs (Intel Xeon 6975P-C).", "r²SCAN relaxation of the perfect supercell, and band edges in the primitive cell, in our DFT code (144 atoms): 20 s on 32 vCPUs (AMD EPYC)."]}